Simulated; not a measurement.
{"formula": "Ba2Cd2O2TeS", "space_group": "P3m1", "property": "orbital make-up of the electronic states", "method": {"name": "r²SCAN+rVV10, with Löwdin's projections of the states", "program": "our DFT code", "known_error": "In our tests on 61 crystals, our DFT code and VASP agreed within 0.05 eV on a centre and 1 point on a share nine times in ten, but another choice of orbitals often changes a share by 10 to 60% of itself, and typically moves a centre by 0.1 eV, or by 0.3 for an early metal's d and 0.7 for a metal's p."}, "notes": ["Our DFT code projects the states on free atoms' orbitals, made orthogonal by Löwdin's method, and our own script averages over energy, so counts and shares are approximate.", "A shell's centre is the mean energy of the middle 80% of its filled states, over all its element's atoms, and its marks are the means around their 10% and 90% points. Its count includes its share of the bonds, so a formally empty shell has one too.", "What a shell has below the lowest energy that is counted, as in the 2s bands of N, O and F, is left out, so its count can be short.", "In our tests against measurement (in arXiv:1505.05245 and arXiv:2007.11150), r²SCAN put the d states of Zn and Cd 1.6 to 3.2 eV too high.", "Energies are from the valence-band top, and states are counted down to −12 eV, or −17 for Ba 5p, Cd 4d and Te 5s. A shell may have gaps between its marks, so its centre is a mean and needn't be a level. Weight in a distant band can pull a mark far out, and the centre too.", "The shares of the highest filled and the lowest empty state are means over any states that are degenerate with them. Those within 0.3 eV can differ, since a flatter band nearby can outweigh that state.", "The empty d shell of Ba is projected on for the shares, and not for the counts.", "The d shell of Ba is wide enough to take in part of the neighbours' states, so its weight in the filled states can be too high.", "These states are calculated without spin–orbit coupling, which would split Ba 5p and Te 5p.", "The remaining notes are on the crystal's structure and ground state.", "The gap of an oxide of Zn, Cd, In or tetravalent Sn in r²SCAN+rVV10 is often half the real one.", "With spin–orbit coupling a gap in r²SCAN+rVV10 is usually too narrow, so it needn't be nearer the real one than the gap without."], "caution": "Some of these results are doubtful; see the notes after them.", "values": {"filled_shells": {"Ba 5p": {"electrons_per_atom": 5.9, "centre_eV": -11.79, "lower_mark_eV": -12.2, "upper_mark_eV": -11.0}, "Cd 4d": {"electrons_per_atom": 9.9, "centre_eV": -8.22, "lower_mark_eV": -8.5, "upper_mark_eV": -7.8}, "O 2p": {"electrons_per_atom": 5.4, "centre_eV": -1.92, "lower_mark_eV": -3.8, "upper_mark_eV": -1.2}, "Te 5s": {"electrons_per_atom": 1.9, "centre_eV": -10.66, "lower_mark_eV": -11.6, "upper_mark_eV": -7.5}, "Te 5p": {"electrons_per_atom": 5.2, "centre_eV": -1.96, "lower_mark_eV": -4.3, "upper_mark_eV": -0.6}, "S 3p": {"electrons_per_atom": 5.2, "centre_eV": -2.77, "lower_mark_eV": -5.0, "upper_mark_eV": -1.5}}, "shares_within_0.3_eV_of_the_valence_band_top_percent": {"Te 5p": 88, "Cd 4d": 4, "O 2p": 3, "Ba 5d": 2, "the rest": 3}, "shares_within_0.3_eV_of_the_conduction_band_bottom_percent": {"O 2p": 7, "Ba 5d": 6, "S 3p": 6, "Te 5p": 2, "Te 5s": 1, "the rest": 79}, "shares_of_the_highest_filled_state_percent": {"Te 5p": 90, "Cd 4d": 4, "O 2p": 3, "Ba 5d": 1, "the rest": 2}, "shares_of_the_lowest_empty_state_percent": {"O 2p": 6, "Ba 5d": 5, "S 3p": 3, "Te 5s": 2, "Te 5p": 1, "the rest": 84}}, "structure": {"cell": {"a": 4.328, "c": 12.614}, "sites": [["Ba", "1a", 0, 0, 0], ["Ba", "1b", "1/3", "2/3", 0.4692], ["Cd", "1c", "2/3", "1/3", 0.2499], ["Cd", "1c", "2/3", "1/3", 0.7817], ["O", "1c", "2/3", "1/3", 0.418], ["O", "1c", "2/3", "1/3", 0.9499], ["Te", "1a", 0, 0, 0.6834], ["S", "1b", "1/3", "2/3", 0.1865]], "relaxed_in": "r²SCAN+rVV10", "starting_structure": "a calculated one from the Open Quantum Materials Database"}, "ground_state": {"method": "r²SCAN+rVV10", "program": "our DFT code", "energy_above_hull_meV_per_atom": 11, "magnetic_order": "none"}, "notes_on_the_results": {"notes": ["The highest energy at which Ba 5p holds most of the states is −11.24 eV, and the next band begins 0.20 eV above that.", "The rest of the states lies in shells that aren't named, such as most elements' outer s, or in no orbital, as between the atoms. At the conduction-band bottom it is so large that the named shells are a poor description. Most metals' empty p shells aren't projected on, so their neighbours' counts and shares take in part of that weight."]}, "run_times": {"this_property": ["Our DFT code, r²SCAN+rVV10 single point with density of states, 2 runs (8 atoms, 147 k-points, 1,125-point k-mesh for the density of states): 21 to 27 s each on 16 vCPUs.", "Of these, the runs added for the analysis of the shells (methods run: r²SCAN+rVV10) used 7.2 vCPU-minutes.", "Of these, the runs added for the analysis of the band edges (methods run: r²SCAN+rVV10) used 5.6 vCPU-minutes.", "A calculation may also rest on runs that weren't added for it."]}}